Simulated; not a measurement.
{"formula": "Sr3MgPtO6", "space_group": "R-3c", "property": "lattice thermal conductivity", "of": {"temperature_K": 600}, "method": {"name": "the phonons' Boltzmann equation with three-phonon, four-phonon and isotope scattering, and wave-like tunnelling between branches, on forces from r²SCAN", "program": "The DFT code, phono3py 4.13 and FourPhonon 1.3, with our own scripts for the force constants", "known_error": "In our test of r²SCAN near 300 K on 7 crystals with such strongly damped phonons, it was typically a factor of 1.4 from the measured value, and mostly too low."}, "notes": ["The conductivity is a mean over directions, for the perfect lattice as it is at 0 K, whether or not that survives to this temperature.", "The force constants were fitted to the forces in 64 randomly displaced supercells, with Born charges found by perturbation theory with r²SCAN.", "The strongest bonds set the cubic forces' share, which says little of a loosely held atom.", "The carriers' medians are weighted by the heat that each mode carries, and that of the free path needn't be the product of the other two. These medians follow whichever modes still carry the heat, so more scattering can raise them.", "Branches are counted from the lowest at each wavevector.", "The phonons' mesh has 375 wavevectors, and a listed mode's share of the heat is that of all its equivalent wavevectors together. The modes nearest Γ also stand for the longer waves that the mesh misses, so their shares, and those of the lowest frequencies, depend on the mesh.", "Tunnelling between branches is in the conductivity, and is left out of the shares of the heat and of the medians.", "The grains' walls are taken to scatter every phonon. The values by axis within one grain have the bulk crystal's tunnelling.", "Wavevectors q are in the reciprocal axes of the conventional cell.", "The values leave out spin–orbit coupling.", "The remaining notes are on the crystal's structure and ground state.", "In our tests on compounds of Rh, Ir, Pd, Pt or Au with oxygen or a halogen, the gap in r²SCAN was typically 30 to 50% narrower than HSE06's, which may itself be too wide."], "caution": "Some of these results are doubtful; see the notes after them.", "structure": {"cell": {"a": 9.637, "c": 11.114}, "sites": [["Sr", "18e", 0.3655, 0, 0.25], ["Mg", "6a", 0, 0, 0.25], ["Pt", "6b", 0, 0, 0], ["O", "36f", 0.0211, 0.1724, 0.3841]], "relaxed_in": "r²SCAN", "starting_structure": "a measured one from the Crystallography Open Database"}, "values": {"conductivity_W_per_m_K": 2.8, "conductivity_by_axis_W_per_m_K": {"a": 2.4, "b": 2.4, "c": 3.4}, "isotopically_pure_conductivity_W_per_m_K": 2.8, "conductivity_in_100_nm_grains_W_per_m_K": 2.4, "conductivity_by_axis_within_one_100_nm_grain_W_per_m_K": {"a": 2.1, "b": 2.1, "c": 3.0}, "frequency_below_which_heat_is_carried_in_100_nm_grains_cm-1": {"50%": 80, "90%": 266}, "percent_of_heat_by_the_lowest_three_branches_in_100_nm_grains": 62, "lattice_thermal_diffusivity_mm2_per_s": 0.96, "isochoric_heat_capacity_MJ_per_m3_K": 2.89, "heat_carriers": {"median_free_path_nm": 11, "median_speed_km_per_s": 3.0, "median_lifetime_ps": 3.1, "percent_of_heat_capacity_that_carries_half_the_heat": 0.95}, "frequency_below_which_heat_is_carried_cm-1": {"50%": 71, "90%": 197}, "percent_of_heat_by_frequency_cm-1": {"0 to 50": 33, "50 to 100": 37, "100 to 150": 14, "150 to 200": 6, "200 to 250": 1, "250 to 300": 1, "300 to 350": 2, "350 to 400": 1, "over 400": 5}, "percent_of_heat_by_branch": {"1": 19, "2": 23, "3": 26, "4": 4, "5": 4, "6": 1, "7 to 66": 23}, "modes_that_carry_the_most_heat": [{"branch": 3, "at": "q = (1/5, 0, 0)", "equivalent_wavevectors": 6, "frequency_cm-1": 45, "speed_km_per_s": 5.5, "lifetime_ps": 12, "percent_of_heat": 7.2}, {"branch": 3, "at": "q = (0, 0, 1/5)", "equivalent_wavevectors": 2, "frequency_cm-1": 37, "speed_km_per_s": 6.1, "lifetime_ps": 16, "percent_of_heat": 2.9}, {"branch": 2, "at": "q = (1/5, 0, 0)", "equivalent_wavevectors": 6, "frequency_cm-1": 25, "speed_km_per_s": 3.2, "lifetime_ps": 14, "percent_of_heat": 2.8}, {"branch": 3, "at": "q = (0, 1/5, 1/5)", "equivalent_wavevectors": 6, "frequency_cm-1": 54, "speed_km_per_s": 5.2, "lifetime_ps": 5.9, "percent_of_heat": 2.5}, {"branch": 2, "at": "q = (1/5, 0, 1/5)", "equivalent_wavevectors": 6, "frequency_cm-1": 35, "speed_km_per_s": 3.5, "lifetime_ps": 13, "percent_of_heat": 2.5}, {"branch": 2, "at": "q = (0, 1/5, 1/5)", "equivalent_wavevectors": 6, "frequency_cm-1": 35, "speed_km_per_s": 3.5, "lifetime_ps": 13, "percent_of_heat": 2.5}, {"branch": 3, "at": "q = (1/5, 0, 1/5)", "equivalent_wavevectors": 6, "frequency_cm-1": 56, "speed_km_per_s": 5.3, "lifetime_ps": 5.5, "percent_of_heat": 2.4}, {"branch": 1, "at": "q = (1/5, 0, 0)", "equivalent_wavevectors": 6, "frequency_cm-1": 24, "speed_km_per_s": 3.0, "lifetime_ps": 13, "percent_of_heat": 2.3}], "heat_capacity_weighted_anharmonic_linewidth_percent_of_frequency": 4.5, "cubic_forces_at_classical_thermal_displacements_percent_of_harmonic": 21, "four_phonon_percent_of_heat_carrying_phonons_scattering": 10, "tunnelling_percent_of_conductivity": 20}, "ground_state": {"method": "r²SCAN", "program": "dft", "energy_above_hull_meV_per_atom": 0, "magnetic_order": "none"}, "notes_on_the_results": {"notes": ["The conductivity would be 9% higher without four-phonon scattering, and unchanged in the relaxation-time approximation.", "Our own correction for the longest sound waves, which phono3py's mesh samples poorly, gives 10% of the conductivity.", "Tunnelling isn't calculated again for the mean values without four-phonon scattering, with one isotope of each element and in grains, but is held at 0.55 W/(m K).", "By the fitted force constants, the lowest optical mode at Γ is 118 cm⁻¹, moving the atoms mostly along c, with 99% of its kinetic energy on Sr; and the lowest mode of the waves that double the cell, at q = (1/2, 0, 1/2), is 73 cm⁻¹, moving the atoms mostly perpendicular to c, with 49% of its kinetic energy on Sr, 32% on Pt and 15% on O.", "At 600 K its phonons are strongly damped. Heat then also shifts their frequencies, which is left out, and can change the value by a third or more.", "A separate calculation of its harmonic spectrum, by frozen waves, found no imaginary mode at its own wavevectors."]}, "run_times": {"this_property": ["Drawing of randomly displaced supercells: 2 s on 4 vCPUs (AMD EPYC).", "r²SCAN single point, 56 runs: from 11 s (66 atoms, 2×2×2 k-mesh) to 34 s (110 atoms, 2×2×2 k-mesh) on 16 vCPUs (AMD EPYC), summing to 17 min.", "r²SCAN single point, 12 runs (66 atoms, 4 k-points): 25 to 34 s each on 4 vCPUs (AMD EPYC), summing to 5.6 min.", "r²SCAN DFPT permittivity and Born charges with their ground state (22 atoms, 32 k-points, further k-points of its own for the field's response): 15 s on 16 vCPUs (AMD EPYC).", "phono3py and FourPhonon, phonon Boltzmann transport with three-phonon scattering and randomly sampled four-phonon processes, after a fit of force constants to given forces (22 atoms, 375 three-phonon q-points): 6.8 min on 16 vCPUs (AMD EPYC).", "Together these used 6.7 vCPU-hours."]}}